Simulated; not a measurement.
{"subject": "Segregation of N to the coincidence interface of Cu(111) with O-terminated α-quartz SiO2(0001)", "series": ["Guests at the coincidence interface of Cu(111) with O-terminated α-quartz SiO2(0001), in which the guest changes", "N at the interfaces of Cu (fcc), in which the other material or the faces that meet changes"], "method": "Plane-wave PAW r²SCAN, at a cutoff of 540 eV, with no spin–orbit coupling, zero-point energy or entropy. The periodic cell has 138 sites and one guest for every 0.66 nm² of the interface, 8.8 Å from its images. Its size is fixed, and its second interface, whose atoms are held, is 14.3 Å away across the Cu. The learned potential PET-MAD proposed forms at the interface from 66 starts, and from more in a second search. r²SCAN relaxed 9 of those forms, mostly the likeliest to be lowest. The perfect crystal, in a cell of 108 sites, was searched likewise. The starts had the guest both on sites and in holes, and an atom that it replaces goes to the perfect crystal. A guest beside a vacancy wasn't tried, and a large one may lie lower there. Nor was it tried on the sites of the SiO2 or inside that, where it may lie lower. Relaxations ran to 0.015 eV/Å, looser than the program's default, on 6 k-points with a Gaussian smearing of 0.25 eV. Each energy is a single point on 36 k-points, at a smearing of 0.15 eV, with a search for lower electronic states, extrapolated to no smearing. In those the program solves a few k-points and interpolates to the rest, which isn't its default, and the search's trials take a coarser mesh. The other cells' meshes are about as dense. The other methods are such single points on r²SCAN's lowest structures, scaled to their own volume of Cu: PBEsol (510 eV, lengths × 0.9964) and RPBE (510 eV, lengths × 1.0269). Neighbours are an element's atoms up to 1.25 times as far as its nearest. A segregation energy is a form's energy less that of the guest's lowest form in the perfect crystal, so a negative one means that the interface binds it. Whether the guest would dissolve or precipitate isn't tested.", "known_errors": "In our tests on 6 cases at interfaces, twice the area moved the lowest segregation energy by 0.04 eV on average (8% of the mean size, and at most 0.11 eV), and the change in the work of separation by 0.07 eV on average (8% of the mean size, and at most 0.18 eV). Harder searches on other potentials found a form over 0.05 eV lower, in the bulk or at the interface, in none of 20 random cases, and on the faces in 4 of 20. None of those tests had a compound wire or SiO2. ", "lab_check": "Too few measurements could be compared to pass or fail our segregation energies at interfaces. Against the only one, a loosely measured enthalpy at Al's interface with Al₂O₃, r²SCAN bound the guest too weakly, by 57% of the measured size.", "clean_interface": {"method": "r²SCAN", "surface_cells_of_wire_and_partner": [4, 1], "angle_between_their_shortest_lattice_vectors_deg": 0.0, "wire_strain_percent": 0, "partner_principal_strains_percent": [2.8, 2.8], "wire_thickness_A": 14.3, "partner_thickness_A": 10.9, "wire_atoms_in_a_full_layer": 12, "wire_atoms_added_at_the_interface": 3, "wires_outer_layers": [{"atoms": 3, "spacing_from_the_partners_first_layer_A": 0.12}, {"atoms": 12, "spacing_from_the_partners_first_layer_A": 2.1}], "pairs_across_the_interface": {"Cu-O": {"shortest_A": 1.81, "within_2.38_A": {"pairs_per_nm2": 18.1, "mean_A": 1.93}}, "Cu-Si": {"shortest_A": 2.73, "within_2.92_A": {"pairs_per_nm2": 9.0, "mean_A": 2.76}}}, "work_of_separation_J_m2": 4.25, "parted_face": "The faces keep the interface's own arrangement or number of atoms, so they aren't both perfect.", "work_of_adhesion_against_a_perfect_face_J_m2": 3.77, "work_of_parting_one_layer_within_the_wire_J_m2": 3.17, "bonds_that_the_partners_bare_face_formed_A": {"O-O": [1.61, 1.61, 1.61]}, "found_by": "learned potentials' searches over translations and the number of the wire's atoms, with the lowest forms relaxed in r²SCAN. The orientation and termination were chosen, and the interface was kept sharp."}, "in_the_perfect_crystal": [{"form": "interstitial", "r²SCAN": {"nearest_site_of_the_clean_cell_A": 1.79, "guest_to_neighbours_A": {"Cu": [1.91, 1.91, 1.91, 1.91, 1.91, 1.91]}, "guest_Voronoi_volume_A3": 7.0, "largest_move_of_the_host_A": 0.13, "guest_Bader_charge_e": -1.26}}, {"form": "off its site, with one Cu site left empty 1.6 Å away", "r²SCAN": {"site_without_the_guest": {"neighbours": "12 Cu at a mean 2.53 Å", "Voronoi_volume_A3": 11.4}, "guest_off_that_site_A": 1.63, "guest_to_neighbours_A": {"Cu": [1.88, 1.89, 1.89, 1.89, 1.98]}, "guest_Voronoi_volume_A3": 9.6, "largest_move_of_the_host_A": 0.1, "guest_Bader_charge_e": -1.16, "above_the_lowest_eV": 0.8}}], "at_the_interface": [{"form": "off its site, 1.6 Å from the plane, with one Cu site (the roomiest) left empty 3.1 Å away", "such_places_per_nm2": 4.52, "r²SCAN": {"site_without_the_guest": {"neighbours": "2 O at a mean 1.81 Å and 4 Cu at a mean 2.66 Å", "Voronoi_volume_A3": 13.3}, "guest_off_that_site_A": 3.1, "guest_to_neighbours_A": {"Cu": [1.86, 1.91, 1.97, 1.98, 2.04]}, "guest_Voronoi_volume_A3": 8.6, "largest_move_of_the_host_A": 1.18, "guest_Bader_charge_e": -1.18, "segregation_energy_eV": -0.62}}, {"form": "interstitial, 1.9 Å from the plane", "such_places_per_nm2": 4.52, "r²SCAN": {"nearest_site_of_the_clean_cell_A": 1.27, "guest_to_neighbours_A": {"Cu": [1.82, 1.92, 1.93, 1.96, 1.97]}, "guest_Voronoi_volume_A3": 8.2, "largest_move_of_the_host_A": 0.74, "guest_Bader_charge_e": -1.2, "segregation_energy_eV": -0.46}}, {"form": "off its site, 2.0 Å from the plane, with one Cu site left empty 1.5 Å away", "such_places_per_nm2": 4.52, "r²SCAN": {"site_without_the_guest": {"neighbours": "10 Cu at a mean 2.50 Å and 4 O at a mean 3.39 Å", "Voronoi_volume_A3": 12.9}, "guest_off_that_site_A": 1.51, "guest_to_neighbours_A": {"Cu": [1.83, 1.88, 1.89, 1.98, 1.99]}, "guest_Voronoi_volume_A3": 9.8, "largest_move_of_the_host_A": 0.52, "guest_Bader_charge_e": -1.19, "segregation_energy_eV": -0.24}}, {"form": "off its site, 2.0 Å from the plane, with one Cu site left empty 1.6 Å away", "such_places_per_nm2": 4.52, "r²SCAN": {"site_without_the_guest": {"neighbours": "10 Cu at a mean 2.50 Å and 4 O at a mean 3.39 Å", "Voronoi_volume_A3": 12.8}, "guest_off_that_site_A": 1.6, "guest_to_neighbours_A": {"Cu": [1.84, 1.88, 1.9, 1.97, 1.99]}, "guest_Voronoi_volume_A3": 9.8, "largest_move_of_the_host_A": 0.44, "guest_Bader_charge_e": -1.18, "segregation_energy_eV": -0.22}}, {"form": "interstitial, 1.9 Å from the plane", "such_places_per_nm2": 4.52, "r²SCAN": {"nearest_site_of_the_clean_cell_A": 1.07, "guest_to_neighbours_A": {"Cu": [1.8, 1.91, 1.99, 2.0, 2.14, 2.16]}, "guest_Voronoi_volume_A3": 8.1, "largest_move_of_the_host_A": 0.81, "guest_Bader_charge_e": -1.22, "segregation_energy_eV": -0.22}}, {"form": "in place of Cu, 2.2 Å from the plane (the tightest site)", "such_places_per_nm2": 4.52, "r²SCAN": {"site_without_the_guest": {"neighbours": "12 Cu at a mean 2.52 Å", "Voronoi_volume_A3": 11.2}, "guest_off_that_site_A": 1.36, "guest_to_neighbours_A": {"Cu": [1.81, 1.94, 1.95, 1.99, 2.0]}, "guest_Voronoi_volume_A3": 9.6, "largest_move_of_the_host_A": 0.59, "guest_Bader_charge_e": -1.14, "segregation_energy_eV": 0.14}}], "lowest_form": {"segregation_energy_eV": {"r²SCAN": -0.62, "PBEsol": -0.7, "RPBE": -0.34}, "agreement": "The methods agree on the sign. In r²SCAN, PBEsol and RPBE the interface binds the guest. They span 0.36 eV, or 51% of the largest."}, "cohesion": {"method": "The cell is parted between its two materials by 13 Å of vacuum, with a dipole correction, and relaxed. The change in the work of separation is the guest's energy on the faces less that in its lowest form at the interface (Rice and Wang's measure), so a positive one strengthens it and a negative one embrittles it. This is ideal brittle parting, with no plasticity, and it matters only as far as the guest gathers there. r²SCAN relaxed 5 of the potential's forms on the faces. The two materials stay joined at the cell's second interface.", "lab_check": "This sort missed its lab check, of the sign of a guest's effect on adhesion. With the guest in the lowest form that counted on either face, r²SCAN (in some cases r²SCAN+rVV10) had the right sign in 12 of 13 cases where it lowers a measured adhesion, and in 6 of 11 where it raises one (3 of 11 before we found values on oxides' faces unsound, and stopped counting them). With the guest kept on the wire's face those were 9 of 13 and 9 of 11. Most of the measurements are loose, and a bare face can be far more reactive than a real one.", "doubts": ["The bare oxygen-rich face is far more reactive than a real one, and the lowest way of pairing its oxygens wasn't searched for.", "Some of these results are doubtful; see the notes after them."], "with_the_guest_on_the_face_of_the_wire": {"form": "0.5 Å beneath the outermost plane of the face of Cu, which is only of adatoms, though open to the vacuum, with one Cu site left empty 2.7 Å away", "r²SCAN": {"site_without_the_guest": {"neighbours": "5 Cu at a mean 2.42 Å"}, "guest_off_that_site_A": 2.71, "guest_to_neighbours_A": {"Cu": [1.89, 1.89, 1.97, 1.97, 2.06]}, "largest_move_of_the_host_A": 0.8, "guest_Bader_charge_e": -1.14, "change_in_work_function_eV": 0.17, "segregation_energy_eV": -1.5}, "change_in_work_of_separation_eV_per_guest": {"r²SCAN": -0.88, "PBEsol": -0.86, "RPBE": -1.02}, "at_this_coverage": {"r²SCAN": {"J_m2": -0.21, "percent_of_the_clean_work": -5.0}}, "agreement": "The methods agree on the sign. In r²SCAN, PBEsol and RPBE it lowers the work of this parting, which may not be the easiest. They span 0.16 eV, or 16% of the largest.", "on_another_form": "In RPBE the change is that of another of r²SCAN's forms there, which lies lower in that method."}, "with_the_guest_on_the_face_of_the_other_material": "No value is given. That parting may be the easier one.", "notes_on_the_results": {"doubts": ["The clean Cu parts more easily within itself, so this isn't where the joint would break, and its own atoms may also gain by staying on the other face."]}}, "structure": {"about": "The lowest form at the interface, relaxed in r²SCAN, in Å, from the guest outwards. The interface is normal to z.", "cell": [[7.585, 4.379, 0.0], [-7.585, 4.379, 0.0], [0.928, 1.624, 25.148]], "atoms": "N 0.00 0.00 0.00; Cu -0.12 -1.26 1.36; Cu -1.33 1.32 0.36; Cu 1.28 1.39 0.56; Cu 1.24 -0.18 -1.54; Cu -1.28 -0.22 -1.57; Cu -0.02 2.10 -1.64; Cu 2.53 -0.92 0.51; Cu -2.61 -0.94 0.52; Cu -0.03 -2.39 -1.61; O 1.79 -1.12 2.29; O 1.50 1.45 2.61; Cu 1.25 -3.14 0.38; Cu -1.36 -3.14 0.47; Cu -0.04 3.50 0.49; Cu 2.48 2.03 -1.68; Cu -2.55 2.00 -1.67; O -0.82 -2.71 2.39; Cu -0.02 0.57 -3.66; Cu 2.54 -2.38 -1.58; Cu -2.55 -2.37 -1.63; Si 1.86 0.06 3.38; Cu 3.74 1.26 0.30; Cu -1.93 2.53 2.43; O -2.99 -1.03 2.48; Cu -3.81 1.31 0.55; Cu 3.72 -0.19 -1.67; Cu -3.77 -0.16 -1.61; Cu 1.25 -1.62 -3.66; Cu -1.29 -1.63 -3.69; O -0.37 3.48 2.44; Cu 2.48 0.56 -3.70; Cu -2.54 0.55 -3.70; O -1.69 0.56 4.18; Cu 3.04 2.40 2.42; O -3.47 1.55 2.57; O 0.81 -0.22 4.58; Si -3.11 0.25 3.47; Cu 1.23 2.77 -3.72; Cu -1.29 2.77 -3.71; Cu 4.99 -0.89 0.28; Cu -5.09 -0.87 0.30; O 3.32 0.34 4.06; Cu -0.03 -3.80 -3.72; Si -0.59 0.12 5.30; Cu 3.77 -1.64 -3.72; Cu -3.82 -1.63 -3.71; O 0.85 -3.70 4.19; Cu -0.02 -0.88 -5.75; Cu -1.28 1.30 -5.76; Cu 1.23 1.30 -5.78; O -4.24 -0.10 4.57; O -1.10 -1.22 6.03; Cu 5.02 0.57 -3.71; Cu -5.07 0.56 -3.69; Cu 2.50 -0.89 -5.77; Cu -2.55 -0.89 -5.77; O -0.41 1.34 6.32; Cu 6.29 -0.15 -1.64; Cu -6.36 -0.16 -1.64; Cu 1.25 -3.07 -5.76; Cu -1.29 -3.07 -5.78; Cu -0.03 3.50 -5.79; Si 4.46 0.16 5.20; O 1.44 3.23 6.02; Cu 3.76 1.30 -5.77; Cu -3.81 1.30 -5.78; O 5.88 0.08 4.44; O 4.11 -1.20 6.02; Si 0.50 2.45 7.08; Si -2.10 -1.96 7.06; Cu 5.03 -0.88 -5.78; Cu -5.08 -0.88 -5.78; Si -5.66 0.21 5.29; O 4.51 1.41 6.24; Si 7.07 0.44 3.37; Cu -1.28 -0.15 -7.84; Cu 1.25 -0.15 -7.85; Si 3.10 -1.90 7.08; O 2.13 -0.80 7.76; Cu -0.03 2.04 -7.84; Cu -0.01 -2.34 -7.82; O -3.03 -0.86 7.78; O 1.44 1.71 8.17; Cu 2.51 2.04 -7.83; Cu -2.54 2.04 -7.83; O -5.45 1.41 6.34; O -0.48 3.50 7.79; Cu 2.50 -2.34 -7.84; Cu -2.56 -2.34 -7.84; O -1.19 -2.75 8.14; Cu 3.77 -0.14 -7.85; Cu -3.81 -0.15 -7.86; Si 1.90 0.34 8.88; O -3.60 1.71 8.18; Si -3.17 0.32 8.89; O -1.74 0.56 9.60; Cu -0.02 0.59 -9.93; O 0.77 -0.14 9.94; Cu -1.28 -1.61 -9.86; Cu 6.30 -0.15 -7.86; Cu -6.34 -0.14 -7.85; Cu 1.23 -1.62 -9.95; O 3.32 0.60 9.62; Cu -2.53 0.61 -9.91; Cu 2.53 0.61 -9.92; Cu 1.25 2.77 -9.87; Cu -1.30 2.75 -9.96; Cu 0.00 -3.77 -9.92; Cu 3.78 -1.61 -9.87; Si -0.65 0.10 10.70; Cu -3.82 -1.62 -9.95; O -4.28 -0.13 9.96; Cu 5.03 0.59 -9.93; Cu -5.08 0.59 -9.93; Si 6.93 0.30 8.89; O 5.84 -0.16 9.98; Si 4.41 0.10 10.70; O -1.13 -1.22 11.49; O -6.82 0.58 9.60; O -0.46 1.26 11.83; Cu 0.00 -0.90 -11.94; O 1.40 3.16 11.49; Cu 1.32 1.30 -11.92; Si -5.71 0.10 10.70; Cu 2.45 -0.87 -11.85; Cu -2.60 -0.87 -11.85; O 3.93 -1.22 11.49; Cu -1.21 -3.08 -11.92; Cu -1.21 1.38 -12.29; Cu -3.74 1.30 -11.92; Cu 1.32 -3.00 -12.29; O 4.60 1.26 11.83; Cu -5.06 -0.90 -11.94; Cu 5.06 -0.90 -11.94; O -5.52 1.26 11.83; Cu -3.74 -3.00 -12.29; Cu -7.66 -0.86 -11.85"}, "run_times": ["relaxations with the learned potential PET-MAD, which propose the guest's sites, 4 runs (108 to 138 atoms): 190 to 948 s each on 16 vCPUs (AMD EPYC, Intel Xeon).", "r²SCAN relaxation, 21 runs (108 to 139 atoms): 102 to 3,934 s each on 8 vCPUs (AMD EPYC, Intel Xeon).", "r²SCAN single point, with a search for lower electronic states, in the DFT code, 2 runs (108 to 138 atoms): 44 s each on one H200.", "r²SCAN single point, with a search for lower electronic states, in the DFT code, 3 runs (108 to 138 atoms): 703 to 839 s each on 16 vCPUs (AMD EPYC).", "PBEsol stresses of the perfect crystal, for its lattice, in the DFT code (1 atoms): 4 s on 16 vCPUs (AMD EPYC).", "PBEsol single point, with a search for lower electronic states, in the DFT code (109 atoms): 270 s on 16 vCPUs (AMD EPYC).", "PBEsol single point, with a search for lower electronic states, in the DFT code (108 atoms): 24 s on one H200.", "RPBE stresses of the perfect crystal, for its lattice, in the DFT code (1 atoms): 5 s on 16 vCPUs (AMD EPYC).", "RPBE single point, with a search for lower electronic states, in the DFT code (109 atoms): 355 s on 16 vCPUs (AMD EPYC).", "RPBE single point, with a search for lower electronic states, in the DFT code, 3 runs (108 to 138 atoms): 30 to 48 s each on one H200.", "r²SCAN single point, with a search for lower electronic states, in the DFT code, 9 runs (138 to 139 atoms): 45 to 68 s each on one H100.", "PBEsol single point, with a search for lower electronic states, in the DFT code, 6 runs (138 atoms): 28 to 45 s each on one H100.", "RPBE single point, with a search for lower electronic states, in the DFT code, 4 runs (138 atoms): 36 to 52 s each on one H100.", "r²SCAN relaxation (138 atoms): 218 s on 16 vCPUs (AMD EPYC).", "r²SCAN relaxation, 9 runs (138 to 139 atoms): 14 to 28 s each on one H100."]}